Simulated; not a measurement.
{"formula": "NiPuF6", "space_group": "R-3", "property": "relaxed structure and formation energy", "method": {"name": "r²SCAN+U (U = 2.4 eV on Ni and 1 eV on Pu)", "program": "dft", "known_error": "On 18 oxides and halides of Np and Pu in our tests, each left out of the fit of its elements' energies, it missed measured formation enthalpies by 0.04 eV per atom on average, but, partly against estimated enthalpies, it put some halides 0.05 to 0.27 too low."}, "notes": ["A learned potential took the relaxation's first steps, and DFT finished it. No distortion of lower symmetry was looked for, except any that an order of spins or orbitals brings, so the crystal may be unstable against one.", "The values with spin–orbit coupling rest on a further run, with no atom moved and the spins started along c. All the others leave it out.", "The hull is built from a list of measured and predicted phases of these elements, in the same method. Most of those were relaxed by a learned potential and then loosely by DFT, which in a few left the potential's cell as it was.", "The energies of the metals with a U, and of O₂, F₂ and Cl₂, each have a shift that is fitted to measured formation enthalpies.", "In our tests on fluorides of Cr and Co, the method favoured the metal's higher valence by about 0.2 eV per metal atom, which bears on the energy above the hull.", "The density takes Pu's mass number as 244.", "The formation energy is relative to Ni's fitted energy, Pu's fitted energy and F₂'s fitted energy.", "Our list of phases has no other structure of this formula, so none was compared.", "The moments on plutonium are the spins alone, without the orbital moment, which opposes the spin and is usually as large or larger. The real moments on plutonium, and their order, may be quite different, or they may vanish.", "Plutonium has no stable isotope, so this crystal is radioactive.", "The formation energy isn't corrected for spin–orbit coupling.", "In our tests on five chlorides and bromides, the gap in r²SCAN with a U was up to 1.5 eV too narrow. We have tested no fluoride, whose gap may be several eV too narrow.", "r²SCAN+U can choose the wrong magnetic order, or give one to a crystal that really has none."], "caution": "Some of these results are doubtful; see the notes after them.", "values": {"formation_energy_eV_per_atom": -3.236, "energy_above_hull_meV_per_atom": 61, "band_gap_eV": 2.23, "gap_is_direct": true, "least_direct_gap_eV": 2.23, "density_g_per_cm3": 5.88, "volume_Å3_per_atom": 14.71, "magnetic_order": "ferrimagnetic", "kind_of_order_is_decided_in_this_method": true, "net_moment_μB_per_formula_unit": 2.0, "band_gap_with_spin_orbit_eV": 2.34, "dimensions_of_bonding": 3, "is_polar": false, "nearest_neighbours_Å": {"Ni–F": 2.0, "Pu–F": 2.17}, "neighbours": {"Ni": "6 F at 2.00 Å [NiF₆ octahedron]", "Pu": "6 F at 2.17 Å [PuF₆ octahedron, angles 87 to 93°]", "F": "1 Ni at 2.00 Å and 1 Pu at 2.17 Å"}, "shortest_distances_of_other_pairs_Å": {"Ni–Pu": 3.91}, "lowest_mixture_of_other_formulas": [{"formula": "PuF4", "space_group": "C2/c", "share_of_atoms": 0.625, "formation_energy_eV_per_atom": -3.89, "structure_is_from": "the Materials Project"}, {"formula": "NiF2", "space_group": "P4_2/mnm", "share_of_atoms": 0.375, "formation_energy_eV_per_atom": -2.309, "structure_is_from": "the Materials Project"}], "energy_above_that_mixture_meV_per_atom": 61}, "structure": {"cell": {"a": 5.201, "c": 15.064}, "sites": [["Ni", "3a", 0, 0, 0], ["Pu", "3b", 0, 0, 0.5], ["F", "18f", 0.0145, 0.3703, 0.7456]], "relaxed_in": "r²SCAN+U (U = 2.4 eV on Ni and 1 eV on Pu)", "before_relaxation": {"source": "a calculated one from the Alexandria database", "space_group": "R-3", "cell": {"a": 5.422, "c": 14.664}, "sites": [["Ni", "3a", 0, 0, 0], ["Pu", "3b", 0, 0, 0.5], ["F", "18f", 0.0144, 0.3874, 0.7473]]}}, "notes_on_the_results": {"notes": ["Through its 6 F, Ni shares corners with 6 Pu. Through its 6 F, Pu shares corners with 6 Ni.", "Occupations of the d and f shells' natural orbitals, out of 1 for each spin, with U = 2.4 eV on Ni and 1 eV on Pu: Ni, majority 1.00 × 3, 0.99 × 2 and minority 1.00 × 3, 0.10 × 2; Pu, majority 0.99 × 3, 0.98, 0.13 × 2, 0.06 and minority 0.11 × 2, 0.09, 0.04 × 2, 0.03, 0.00. These 5f orbitals are found without spin–orbit coupling, which would mix them, so the real states are combinations of them.", "The electrons with a U may settle in several states, and this is the lowest that a search found in this cell.", "The band gap is direct, at the zone-boundary point k = (0.5, 0, 0.5). Both edges of the gap belong to the majority spin. The conduction bands are as low at the zone-boundary point k = (0, 0.5, 1), to within 0.01 eV. Here k is in the reciprocal axes of the conventional cell."]}, "run_times": {"relaxation_and_ground_state": ["The learned potential PET-OMat, first guess at the structure, which DFT may not use (8 atoms): 11 s on 4 vCPUs (AMD EPYC).", "r²SCAN+U single point, 13 runs (spin-polarised): from 18 s (8 atoms, 50 k-points, light settings) to 1.7 min (16 atoms, 32 k-points, light settings) on 4 vCPUs (Intel Xeon), summing to 11 min.", "r²SCAN+U single point, 2 runs (spin-polarised): 65 s (32 atoms, 16 k-points, light settings) and 2.8 min (16 atoms, 200 k-points) on 16 vCPUs (Intel Xeon).", "r²SCAN+U search for the lowest filling of the orbitals, 2 runs (8 atoms, 25 k-points, spin-polarised, light settings): 24 to 57 s each on 4 vCPUs (Intel Xeon).", "r²SCAN+U relaxation (8 atoms, 4×4×4 k-mesh, spin-polarised, 9 steps): 3.0 min on 4 vCPUs (Intel Xeon).", "r²SCAN+U single point with band energies, 2 runs (8 atoms, 400 k-points, spin-polarised): 28 s (bands at 31 k-points) and 33 s (bands at 90 k-points) on 16 vCPUs (Intel Xeon).", "r²SCAN+U single point with band energies (8 atoms, 4×4×4 k-mesh, bands at 15 k-points, spin-polarised): 27 s on 4 vCPUs (Intel Xeon).", "r²SCAN+U+SOC single point with band energies (8 atoms, 4×4×4 k-mesh, bands at 15 k-points): 3.1 min on 4 vCPUs (Intel Xeon).", "r²SCAN+U+SOC single point with band energies (8 atoms, 4×4×4 k-mesh, with a search for the band edges over many further k-points): 76 s on 16 vCPUs (Intel Xeon).", "Together these used 2.9 vCPU-hours."]}}